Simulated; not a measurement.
{"formula": "SrSnSb", "space_group": "Cmcm", "property": "orbital make-up of the electronic states", "method": {"name": "r²SCAN+rVV10, with Löwdin's projections of the states", "program": "our DFT code", "known_error": "In our tests on 61 crystals, our DFT code and VASP agreed within 0.05 eV on a centre and 1 point on a share nine times in ten, but another choice of orbitals often changes a share by 10 to 60% of itself, and typically moves a centre by 0.1 eV, or by 0.3 for an early metal's d and 0.7 for a metal's p."}, "notes": ["Our DFT code projects the states on free atoms' orbitals, made orthogonal by Löwdin's method, and our own script averages over energy, so counts and shares are approximate.", "A shell's centre is the mean energy of the middle 80% of its filled states, over all its element's atoms, and its marks are the means around their 10% and 90% points. Its count includes its share of the bonds, so a formally empty shell has one too.", "Energies are from the Fermi level, and states are counted down to −17 eV. A shell may have gaps between its marks, so its centre is a mean and needn't be a level. Weight in a distant band can pull a mark far out, and the centre too.", "Densities of states are of both spins, and are converged to about 5%, except beside narrow peaks and in dips. Those at the Fermi level are averaged over about 0.1 eV, so beside a steep edge they take in its tail.", "The rest of the states lies in shells that aren't named, such as most elements' outer s, or in no orbital, as between the atoms. Most metals' empty p shells aren't projected on, so their neighbours' counts and shares take in part of that weight.", "The empty d shell of Sr is projected on for the shares, and not for the counts.", "The d shell of Sr is wide enough to take in part of the neighbours' states, so its weight at the Fermi level can be too high.", "These states are calculated without spin–orbit coupling, which would split Sb 5p and Sn 5p."], "caution": "The crystal's structure or ground state is in some doubt; see the notes after the results.", "values": {"filled_shells": {"Sn 5s": {"electrons_per_atom": 1.6, "centre_eV": -7.6, "lower_mark_eV": -10.8, "upper_mark_eV": -2.1}, "Sn 5p": {"electrons_per_atom": 2.6, "centre_eV": null, "lower_mark_eV": null, "upper_mark_eV": -1.0}, "Sb 5s": {"electrons_per_atom": 1.7, "centre_eV": -9.77, "lower_mark_eV": -10.9, "upper_mark_eV": -6.7}, "Sb 5p": {"electrons_per_atom": 4.2, "centre_eV": -2.86, "lower_mark_eV": -5.1, "upper_mark_eV": -1.7}}, "states_at_the_fermi_level_per_eV_per_atom": 0.6, "mean_states_per_eV_per_atom_in_ranges_from_the_fermi_level": {"−1.5 to 0 eV": 0.2, "−0.3 to 0 eV": 0.43, "0 to 0.3 eV": 0.53, "0 to 1.5 eV": 0.65}, "shares_at_the_fermi_level_percent": {"Sr 4d": 38, "Sn 5p": 33, "Sb 5p": 13, "Sn 5s": 5, "Sb 5s": 2, "the rest": 7}, "states_at_the_fermi_level_per_eV_per_atom_of_its_element": {"Sr 4d": 0.69, "Sn 5s": 0.098, "Sn 5p": 0.59, "Sb 5s": 0.04, "Sb 5p": 0.24}}, "structure": {"cell": {"a": 4.185, "b": 17.668, "c": 5.517}, "sites": [["Sr", "4c", 0, 0.1655, 0.25], ["Sn", "4c", 0, 0.9693, 0.25], ["Sb", "4c", 0, 0.353, 0.25]], "relaxed_in": "r²SCAN+rVV10", "starting_structure": "a calculated one from the Alexandria database"}, "ground_state": {"method": "r²SCAN+rVV10", "program": "our DFT code", "energy_above_hull_meV_per_atom": 118, "magnetic_order": "none"}, "notes_on_the_results": {"notes": ["Part of Sn 5p lies far down, among the s bands, which pull its lower mark down to −8.7 eV, and can pull its centre too, which comes out at −3.65 eV, so neither is given as a value.", "Within 1.5 eV of the Fermi level the density of states, per eV and atom and averaged over about 0.1 eV, is highest (0.98) at the upper end of that range. Within 1.5 eV of the Fermi level it is lowest (0.083) at −0.65 eV.", "The remaining notes are on the crystal's structure and ground state.", "Another structure of this formula, one built by analogy with a form of SrSnP, in space group P4/nmm, lies 50 meV per atom below the crystal."]}, "run_times": {"this_property": ["Our DFT code, r²SCAN+rVV10 single point with density of states, 2 runs (6 atoms, 567 k-points, 3,072-point k-mesh for the density of states): 45 to 52 s each on 16 vCPUs (Intel Xeon).", "Of these, the runs added for the analysis of the shells (methods run: r²SCAN+rVV10) used 12 vCPU-minutes.", "Of these, the runs added for the analysis of the Fermi level (methods run: r²SCAN+rVV10) used 14 vCPU-minutes.", "A calculation may also rest on runs that weren't added for it."]}}